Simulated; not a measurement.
{"formula": "Na5Ga3F14", "space_group": "P2_1/c", "property": "relaxed structure and formation energy", "method": {"name": "r²SCAN", "program": "dft", "known_error": "On oxides and halides in our tests, it missed measured formation enthalpies by 0.07 eV per atom and volumes by 1% on average. Its competing phases and elements may have used any of our builds. Put on one zero, their energies agreed within 0.13 meV per atom in nine of ten, but about one magnetic run in fifty ended in another state."}, "notes": ["A learned potential took the relaxation's first steps, and DFT finished it. No distortion of lower symmetry was looked for, except any that an order of spins or orbitals brings, so the crystal may be unstable against one.", "The hull is built from a list of measured and predicted phases of these elements, in the same method. Most of those were relaxed by a learned potential and then loosely by DFT, which in a few left the potential's cell as it was.", "A label such as Na1 counts that element's sites, in the structure's order.", "The formation energy is relative to bcc Na, α-Ga and F₂ molecules.", "Our list of phases has no other structure of this formula, so none was compared.", "The gap of a halide in r²SCAN is typically 25 to 35% too narrow, by our tests."], "structure": {"cell": {"a": 7.251, "b": 7.177, "c": 12.553, "beta": 124.73}, "sites": [["Na", "2a", 0, 0, 0], ["Na", "4e", 0.0071, 0.2327, 0.7354], ["Na", "4e", 0.4915, 0.691, 0.2498], ["Ga", "2b", 0.5, 0, 0], ["Ga", "2c", 0, 0, 0.5], ["Ga", "2d", 0.5, 0, 0.5], ["F", "4e", 0.105, 0.6564, 0.1426], ["F", "4e", 0.145, 0.2082, 0.6077], ["F", "4e", 0.1855, 0.501, 0.385], ["F", "4e", 0.2587, 0.5789, 0.0064], ["F", "4e", 0.3025, 0.053, 0.3252], ["F", "4e", 0.4589, 0.5671, 0.6296], ["F", "4e", 0.4865, 0.2469, 0.5505]], "relaxed_in": "r²SCAN", "before_relaxation": {"source": "a measured one from the Crystallography Open Database", "space_group": "P2_1/c", "cell": {"a": 7.269, "b": 7.225, "c": 12.623, "beta": 124.49}, "sites": [["Na", "2a", 0, 0, 0], ["Na", "4e", 0.0165, 0.2324, 0.7402], ["Na", "4e", 0.489, 0.7032, 0.2514], ["Ga", "2b", 0.5, 0, 0], ["Ga", "2c", 0, 0, 0.5], ["Ga", "2d", 0.5, 0, 0.5], ["F", "4e", 0.1043, 0.6582, 0.1352], ["F", "4e", 0.1517, 0.1985, 0.6105], ["F", "4e", 0.1947, 0.5116, 0.3851], ["F", "4e", 0.2528, 0.572, 0.0009], ["F", "4e", 0.3162, 0.0395, 0.3258], ["F", "4e", 0.4566, 0.5601, 0.6285], ["F", "4e", 0.4677, 0.2456, 0.5369]]}}, "values": {"formation_energy_eV_per_atom": -2.998, "energy_above_hull_meV_per_atom": 2, "cohesive_energy_eV_per_atom": 4.19, "band_gap_eV": 6.49, "gap_is_direct": true, "least_direct_gap_eV": 6.49, "density_g_per_cm3": 3.65, "volume_Å3_per_atom": 12.2, "magnetic_order": "none", "dimensions_of_bonding": 3, "is_polar": false, "nearest_neighbours_Å": {"Ga–F": 1.85, "Na–F": 2.22}, "neighbours": {"Na1": "8 F (4 at 2.39 to 2.47 and 4 at 2.79 to 2.88 Å) [distorted NaF₈ cube; 2 more F at 3.38 Å]", "Na2": "7 F (5 at 2.25 to 2.34 and 2 at 2.73 to 2.81 Å) [1 more F at 3.11 Å]", "Na3": "7 F at 2.22 to 2.64 Å", "Ga1, Ga2 and Ga3": "6 F at 1.85 to 1.94 Å [GaF₆ octahedron, angles 84 to 96°]", "F1, F5 and F6": "1 Ga at 1.85 to 1.88 Å and 3 Na (2 at 2.22 to 2.39 and 1 at 2.79 to 2.88 Å)", "F2 and F3": "1 Ga at 1.88 Å and 3 Na at 2.29 to 2.47 Å", "F4": "2 Ga at 1.88 and 1.92 Å (145° apart) and 2 Na at 2.64 and 2.73 Å", "F7": "2 Ga at 1.90 and 1.94 Å (138° apart) and 1 Na at 2.46 Å"}, "shortest_distances_of_other_pairs_Å": {"Na–Ga": 3.37, "Na–Na": 3.48, "Ga–Ga": 3.59}, "lowest_mixture_of_other_formulas": [{"formula": "NaGaF4", "space_group": "Pbcn", "share_of_atoms": 0.545, "formation_energy_eV_per_atom": -2.979, "structure_is_by_analogy": true}, {"formula": "Na3GaF6", "space_group": "P2_1/c", "share_of_atoms": 0.455, "formation_energy_eV_per_atom": -3.024, "structure_is_by_analogy": true}], "energy_above_that_mixture_meV_per_atom": 2}, "measured": ["Measured at an unlisted temperature: a = 7.269 Å, b = 7.225 Å, c = 12.623 Å and β = 124.49° (Powder Diffraction, 2003; COD 1507762). The relaxed volume is 1.7% smaller. In the measured cell, the relaxed fractional coordinates put every atom within 0.15 Å of its measured place.", "Measured: volume 12.42 Å³/atom (293 K, diffraction)."], "notes_on_the_results": {"notes": ["Through its 8 F, Na1 shares edges with 8 Na and 4 Ga. Through its 7 F, Na2 shares edges with 5 Na and 2 Ga, and corners with 3 Na and 4 Ga. Through its 7 F, Na3 shares edges with 3 Na and 3 Ga, and corners with 5 Na and 3 Ga. Through its 6 F, Ga1 shares edges with 4 Na, and corners with 6 Na and 2 Ga (Ga–F–Ga 138°). Through its 6 F, Ga2 shares edges with 6 Na, and corners with 4 Na and 2 Ga (Ga–F–Ga 145°). Through its 6 F, Ga3 shares edges with 4 Na, and corners with 4 Na and 4 Ga (Ga–F–Ga 138 to 145°).", "The relaxed crystal is itself among the listed phases, one from the Materials Project, and the Materials Project or the COD lists a sample in its space group.", "No moments survive from a start with parallel spins.", "The band gap is direct, at Γ. The valence bands are as high at the zone-boundary point k = (0.5, 0.5, −0.5), to within 0.01 eV. Here k is in the reciprocal axes of the conventional cell."]}, "run_times": {"relaxation_and_ground_state": ["The learned potential PET-MAD, first guess at the structure, which DFT may not use (44 atoms): 11 s on 4 vCPUs (Intel Xeon).", "r²SCAN single point, 2 runs (44 atoms): 11 s (24 k-points, spin-polarised) and 18 s (72 k-points) on 16 vCPUs (AMD EPYC).", "r²SCAN relaxation (44 atoms, 24 k-points, 6 steps): 16 s on 16 vCPUs (AMD EPYC).", "r²SCAN single point with band energies, 2 runs (44 atoms, 24 k-points): 8 s (bands at 10 k-points) and 21 s (bands at 54 k-points) on 16 vCPUs (AMD EPYC).", "Together these used 20 vCPU-minutes."]}}